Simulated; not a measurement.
{"material": "amorphous Al₀.₇Hf₀.₃O₁.₂N₀.₃ on monolayer MoS₂", "family": "amorphous insulators on monolayer channels", "design": {"channel": "MoS2", "host": "Al", "guest": "Hf", "share": 0.3, "nitrogen": 0.2}, "what": "one periodic stack of amorphous Al₀.₇Hf₀.₃O₁.₂N₀.₃ and monolayer MoS₂, with two interfaces", "formula": "Al37Hf16Mo12H8N17O66S24", "method": "A stack is periodic, with one perfect trigonal prismatic sheet of 12 formula units between the two faces of a film of the insulator. The film was melted and quenched alone by the learned potential PET-MAD, with every mass set to 25 u, and four hydrogens on each face, which extra anions balance (two H₂O in an oxide). Restraints kept it within 21 Å, the anions apart, and each hydrogen on an anion near its face. That potential, with D3's dispersion, laid the sheet on the film and set the stack's height. Then r²SCAN+rVV10 relaxed its atoms for up to about eight steps at Γ, and r²SCAN at one other k-point lined up the sheet and the film's middle by the potentials at their atoms. The insulator's edges are medians over 6 cells of the glass alone, which PET-MAD quenched and r²SCAN relaxed. They are from PBE0 with 1/ε∞ of exact exchange, in one snapshot of PET-MAD's zero-point and 300 K vibrations. The sheet is cut from the 2H crystal, as r²SCAN+rVV10 relaxes that. Its edges are the free sheet's in HSE06, each moved as spin–orbit coupling moves r²SCAN's. The code is our DFT code, but for the crystal, the spin–orbit shifts and the glass's ε∞, which are VASP's.", "check_against_measurements": {"summary": "This method failed its check, against 20 barriers for holes by photoemission on MoS₂ and WS₂ of one or more layers. A change of insulator was 1.31 eV off (root mean square), where 0.5 was allowed and predicting no change gives 1.28. The values were 1.0 eV off, and the worst, one each of TiO₂ and ZnO, 2.5 eV. Three changes of channel on silica were 0.95 eV off, against 0.57. Six conduction edges by internal photoemission were from 0.4 eV too low to 1.4 eV too high. These figures are from before hydrogen was tethered to the anions in the melt. The channel's gap, which the barrier for electrons subtracts, is unchecked, as are the density, the permittivity and the bonds.", "properties": {}}, "caveats": ["The barriers rest on the dipoles of the film's faces, which the potential and the assumed amount of hydrogen set, and the standard errors leave that out. The potential feels no long-range field, and nothing keeps a film unpolarised. So a stack's barriers are for the film's middle, between faces whose own can differ by 2 eV. An insulator that is grown on a sheet may meet it quite differently, and its screening of the sheet's gap isn't included.", "A stack has a gap if r²SCAN gives it over 0.3 eV at its one k-point. The others are averaged in, and the mean is unsound if they are the majority.", "By our own rule, a cell is partly crystallised if its cations' strongest Bragg peak is over half a perfect crystal's. Glassy ones have 0.15 to 0.4 of it, and some lie between.", "The hybrid's gaps of these glasses can miss those of real films by about 2 eV either way. Silica's is 9.9 eV against a measured 8.9 (Afanas'ev and Stesmans, 2000).", "The quick quench leaves defects in some films, such as molecules of water, or silicon with under four anions."], "against_photoemission": "This very pair wasn't compared. In the check's Al₀.₇₁Hf₀.₂₉O₁.₆₅ on multilayer MoS₂, the barrier for holes is 0.25 eV below one group's measured value. Nitrogen moves the valence edge, and this design may miss by another amount.", "this_stack": {"electron_barrier_ev": 2.46, "hole_barrier_ev": 0.822, "r2scan_gap_at_one_k_point_ev": 1.095}, "mean_of_all_stacks": {"electron_barrier_ev": 2.07, "hole_barrier_ev": 1.207, "percent_with_a_gap": 100.0}, "partly_crystallised": false, "strongest_bragg_peak_of_the_cations": 0.206, "closest_pair_across_without_hydrogen": {"atoms": "S–Al", "angstrom": 2.98}, "hydrogens_on_no_anion": 0, "oxygens_with_two_or_more_hydrogens": 0, "quench_ps": 14.7, "structure_from_learned_potential": {"lattice_angstrom": [[11.0, 0.0, 0.0], [-5.5, 9.526, 0.0], [0.0, 0.0, 26.374]], "sites_fractional": [["Mo", 0.1667, 0.6799, 0.0579], ["S", 0.8345, 0.3483, 0.9992], ["S", 0.8326, 0.3458, 0.1171], ["Mo", 0.3335, 0.0142, 0.0567], ["S", 0.9991, 0.6794, 0.9995], ["S", 0.0006, 0.681, 0.1172], ["Mo", 0.1666, 0.1801, 0.058], ["S", 0.8339, 0.8462, 0.9985], ["S", 0.8331, 0.8476, 0.1164], ["Mo", 0.3337, 0.5125, 0.0579], ["S", 0.0015, 0.1821, 0.9987], ["S", 0.9996, 0.1794, 0.1167], ["Mo", 0.501, 0.8459, 0.0562], ["S", 0.1655, 0.5131, 0.9998], ["S", 0.1676, 0.5138, 0.1171], ["Mo", 0.5004, 0.347, 0.058], ["S", 0.1652, 0.0134, 0.9986], ["S", 0.1674, 0.0135, 0.1164], ["Mo", 0.6671, 0.68, 0.0575], ["S", 0.3344, 0.345, 0.9999], ["S", 0.3335, 0.3467, 0.1171], ["Mo", 0.835, 0.0137, 0.057], ["S", 0.5001, 0.6775, 0.9981], ["S", 0.5006, 0.6811, 0.1162], ["Mo", 0.6669, 0.1806, 0.0573], ["S", 0.3326, 0.8458, 0.9978], ["S", 0.3362, 0.8489, 0.1148], ["Mo", 0.833, 0.513, 0.0585], ["S", 0.5009, 0.1817, 0.9981], ["S", 0.499, 0.18, 0.116], ["Mo", 0.9994, 0.8467, 0.0579], ["S", 0.6677, 0.5132, 0.9992], ["S", 0.6662, 0.514, 0.117], ["Mo", 0.9999, 0.3465, 0.0583], ["S", 0.6685, 0.0145, 0.9978], ["S", 0.6674, 0.0124, 0.1151], ["O", 0.1321, 0.0403, 0.7823], ["O", 0.6476, 0.8144, 0.3314], ["Al", 0.4813, 0.5135, 0.6804], ["Al", 0.3057, 0.8077, 0.5568], ["O", 0.3063, 0.7594, 0.6259], ["O", 0.1292, 0.4837, 0.6134], ["O", 0.6651, 0.69, 0.4047], ["N", 0.0995, 0.3583, 0.5059], ["O", 0.0464, 0.6339, 0.6674], ["Al", 0.7437, 0.9685, 0.2876], ["N", 0.6368, 0.2982, 0.5402], ["O", 0.8132, 0.0211, 0.405], ["N", 0.4706, 0.8194, 0.4071], ["Hf", 0.8916, 0.5214, 0.7217], ["Al", 0.498, 0.9478, 0.2352], ["O", 0.0506, 0.1151, 0.7104], ["O", 0.5534, 0.0739, 0.6816], ["Al", 0.2466, 0.0549, 0.5372], ["O", 0.0198, 0.4544, 0.7536], ["O", 0.4381, 0.342, 0.8203], ["O", 0.3778, 0.2454, 0.366], ["N", 0.6156, 0.6464, 0.8421], ["O", 0.0098, 0.1813, 0.5995], ["O", 0.0315, 0.308, 0.3746], ["O", 0.7558, 0.3054, 0.7515], ["Al", 0.2055, 0.7917, 0.2695], ["O", 0.8813, 0.4563, 0.4823], ["O", 0.5881, 0.1208, 0.2136], ["O", 0.118, 0.6705, 0.5505], ["Al", 0.9161, 0.8055, 0.5867], ["N", 0.9164, 0.889, 0.6463], ["Al", 0.9456, 0.1204, 0.3562], ["Al", 0.8833, 0.3005, 0.79], ["O", 0.2971, 0.2457, 0.5321], ["O", 0.452, 0.9462, 0.304], ["N", 0.3543, 0.9942, 0.5646], ["N", 0.5755, 0.4328, 0.4508], ["Hf", 0.4202, 0.751, 0.3368], ["Hf", 0.4268, 0.4369, 0.3951], ["O", 0.2692, 0.8014, 0.4769], ["O", 0.8725, 0.1354, 0.7787], ["Al", 0.7334, 0.7896, 0.6696], ["O", 0.5699, 0.9123, 0.7576], ["Al", 0.3374, 0.9671, 0.4448], ["O", 0.4244, 0.3438, 0.7066], ["Al", 0.462, 0.9858, 0.7366], ["Al", 0.7049, 0.6837, 0.3407], ["Al", 0.7527, 0.9917, 0.7421], ["O", 0.0629, 0.9254, 0.5507], ["O", 0.9125, 0.9898, 0.2985], ["O", 0.3234, 0.8275, 0.2218], ["Al", 0.2851, 0.591, 0.6405], ["O", 0.2077, 0.6757, 0.3181], ["Hf", 0.3318, 0.6542, 0.4516], ["Hf", 0.4004, 0.4956, 0.8381], ["Al", 0.5738, 0.3731, 0.2887], ["Hf", 0.0218, 0.9085, 0.7193], ["Al", 0.6526, 0.8516, 0.4069], ["Hf", 0.7123, 0.6612, 0.7742], ["O", 0.6498, 0.0956, 0.5889], ["O", 0.9904, 0.0657, 0.484], ["O", 0.5237, 0.2715, 0.6297], ["Al", 0.4288, 0.7212, 0.7458], ["Al", 0.2158, 0.7897, 0.6755], ["N", 0.1902, 0.3271, 0.7899], ["Hf", 0.7077, 0.6626, 0.4793], ["Al", 0.9551, 0.0789, 0.6523], ["O", 0.3272, 0.8111, 0.7283], ["N", 0.2097, 0.0224, 0.4676], ["O", 0.8832, 0.6234, 0.5873], ["Al", 0.4443, 0.3994, 0.5033], ["Hf", 0.3204, 0.2241, 0.7675], ["O", 0.0296, 0.6683, 0.2449], ["O", 0.6254, 0.8989, 0.2399], ["Hf", 0.6524, 0.2985, 0.4598], ["Al", 0.0394, 0.1415, 0.781], ["O", 0.7396, 0.487, 0.2549], ["Al", 0.0095, 0.5567, 0.6019], ["O", 0.9286, 0.4595, 0.3245], ["O", 0.6521, 0.6008, 0.6483], ["O", 0.9293, 0.7066, 0.754], ["O", 0.8803, 0.7256, 0.3215], ["O", 0.4413, 0.1292, 0.7556], ["Al", 0.8998, 0.5828, 0.2924], ["O", 0.6883, 0.8501, 0.4751], ["Al", 0.7848, 0.2798, 0.34], ["O", 0.1725, 0.9275, 0.2917], ["Al", 0.0507, 0.3396, 0.5729], ["Hf", 0.0401, 0.653, 0.4792], ["O", 0.2509, 0.2789, 0.4345], ["Hf", 0.6834, 0.4576, 0.5964], ["O", 0.6853, 0.4856, 0.7411], ["Al", 0.0251, 0.9231, 0.484], ["O", 0.8024, 0.1713, 0.4949], ["N", 0.2616, 0.4215, 0.8946], ["Hf", 0.5524, 0.7009, 0.5775], ["O", 0.5052, 0.1077, 0.4524], ["N", 0.9141, 0.7401, 0.4664], ["Hf", 0.9749, 0.357, 0.4473], ["Al", 0.7636, 0.2362, 0.55], ["O", 0.58, 0.5087, 0.3279], ["O", 0.8049, 0.1367, 0.3175], ["Al", 0.5128, 0.1444, 0.5834], ["O", 0.7835, 0.2886, 0.4061], ["Hf", 0.5908, 0.2842, 0.7041], ["N", 0.9525, 0.3428, 0.8534], ["O", 0.7993, 0.0711, 0.6794], ["N", 0.4155, 0.2314, 0.2628], ["O", 0.5711, 0.5207, 0.547], ["N", 0.3264, 0.5485, 0.3687], ["Al", 0.0224, 0.9222, 0.3185], ["Al", 0.1302, 0.5092, 0.3577], ["Al", 0.1896, 0.4793, 0.7608], ["O", 0.1868, 0.9264, 0.6854], ["O", 0.4134, 0.7301, 0.5365], ["O", 0.774, 0.4194, 0.6603], ["Al", 0.0967, 0.3111, 0.8625], ["N", 0.795, 0.8515, 0.7387], ["O", 0.5332, 0.6313, 0.734], ["O", 0.2903, 0.5652, 0.7055], ["O", 0.331, 0.6144, 0.7985], ["O", 0.905, 0.3743, 0.5787], ["Al", 0.1539, 0.2336, 0.4919], ["Al", 0.6423, 0.0063, 0.6442], ["Hf", 0.3999, 0.0982, 0.3197], ["O", 0.289, 0.9867, 0.382], ["O", 0.4197, 0.5345, 0.4707], ["O", 0.7591, 0.7691, 0.5523], ["Al", 0.8179, 0.0295, 0.4738], ["N", 0.6028, 0.8251, 0.6383], ["N", 0.1166, 0.5634, 0.4249], ["O", 0.0212, 0.1233, 0.8545], ["O", 0.0709, 0.05, 0.3696], ["O", 0.6189, 0.2607, 0.3235], ["Al", 0.2331, 0.1171, 0.4053], ["O", 0.404, 0.5368, 0.623], ["H", 0.0135, 0.6745, 0.209], ["H", 0.3519, 0.2342, 0.2359], ["H", 0.7468, 0.4461, 0.2233], ["H", 0.6701, 0.1353, 0.1954], ["H", 0.96, 0.4276, 0.8713], ["H", 0.2663, 0.4534, 0.9307], ["H", 0.0715, 0.0802, 0.8684], ["H", 0.654, 0.7232, 0.869]]}, "structure_after_r2scan": {"lattice_angstrom": [[11.0, 0.0, 0.0], [-5.5, 9.526, 0.0], [0.0, 0.0, 26.374]], "sites_fractional": [["Mo", 0.2587, 0.7496, 0.0623], ["S", 0.9257, 0.4165, 0.0032], ["S", 0.9251, 0.4158, 0.1218], ["Mo", 0.426, 0.0838, 0.0621], ["S", 0.0915, 0.7502, 0.0036], ["S", 0.0923, 0.7491, 0.1217], ["Mo", 0.2585, 0.2494, 0.063], ["S", 0.925, 0.9162, 0.0039], ["S", 0.925, 0.9165, 0.1224], ["Mo", 0.4252, 0.5826, 0.0627], ["S", 0.0911, 0.2483, 0.0039], ["S", 0.0917, 0.2498, 0.1222], ["Mo", 0.5926, 0.9165, 0.0618], ["S", 0.2587, 0.5832, 0.0037], ["S", 0.2584, 0.5832, 0.1219], ["Mo", 0.592, 0.4159, 0.0627], ["S", 0.2579, 0.083, 0.0036], ["S", 0.2601, 0.0832, 0.1222], ["Mo", 0.7585, 0.7496, 0.063], ["S", 0.4253, 0.4157, 0.0037], ["S", 0.4254, 0.4162, 0.1222], ["Mo", 0.9247, 0.0827, 0.063], ["S", 0.5922, 0.7487, 0.0032], ["S", 0.5912, 0.7498, 0.1218], ["Mo", 0.7587, 0.2495, 0.0622], ["S", 0.4254, 0.9165, 0.0027], ["S", 0.4264, 0.9169, 0.12], ["Mo", 0.9254, 0.5827, 0.0626], ["S", 0.5925, 0.2505, 0.0029], ["S", 0.5924, 0.249, 0.1218], ["Mo", 0.0919, 0.9167, 0.0631], ["S", 0.7586, 0.5831, 0.0036], ["S", 0.7587, 0.5822, 0.1221], ["Mo", 0.0921, 0.4162, 0.0627], ["S", 0.7597, 0.0833, 0.0029], ["S", 0.7574, 0.0828, 0.122], ["O", 0.11, 0.021, 0.7818], ["O", 0.6215, 0.7966, 0.3282], ["Al", 0.464, 0.4965, 0.6794], ["Al", 0.2862, 0.7911, 0.5552], ["O", 0.2866, 0.7414, 0.6247], ["O", 0.1128, 0.4667, 0.6106], ["O", 0.6509, 0.6829, 0.4041], ["N", 0.0769, 0.3389, 0.5029], ["O", 0.0278, 0.6148, 0.6661], ["Al", 0.7188, 0.9552, 0.2858], ["N", 0.6173, 0.2823, 0.5392], ["O", 0.7939, 0.006, 0.4039], ["N", 0.4493, 0.804, 0.4074], ["Hf", 0.8721, 0.5031, 0.7209], ["Al", 0.4496, 0.9015, 0.232], ["O", 0.0343, 0.0996, 0.7093], ["O", 0.5347, 0.0561, 0.6811], ["Al", 0.2288, 0.0357, 0.5331], ["O", 0.0007, 0.4383, 0.7539], ["O", 0.4131, 0.3188, 0.8196], ["O", 0.3538, 0.2258, 0.3609], ["N", 0.5945, 0.6253, 0.8401], ["O", 0.9877, 0.1638, 0.598], ["O", 0.013, 0.2917, 0.3712], ["O", 0.7368, 0.2889, 0.7511], ["Al", 0.1869, 0.7643, 0.2718], ["O", 0.8616, 0.4394, 0.4797], ["O", 0.4763, 0.0687, 0.2206], ["O", 0.0992, 0.6533, 0.5487], ["Al", 0.8993, 0.79, 0.585], ["N", 0.8991, 0.8729, 0.6451], ["Al", 0.9226, 0.1031, 0.3535], ["Al", 0.8639, 0.2837, 0.7895], ["O", 0.2782, 0.2265, 0.5285], ["O", 0.3885, 0.8955, 0.2995], ["N", 0.3357, 0.9774, 0.5631], ["N", 0.5575, 0.4166, 0.4497], ["Hf", 0.3992, 0.7301, 0.3377], ["Hf", 0.4065, 0.4122, 0.3944], ["O", 0.2497, 0.7837, 0.4752], ["O", 0.8536, 0.1188, 0.7777], ["Al", 0.7157, 0.7737, 0.6684], ["O", 0.5505, 0.8945, 0.7569], ["Al", 0.3207, 0.9472, 0.4403], ["O", 0.4045, 0.3264, 0.706], ["Al", 0.4424, 0.9679, 0.7359], ["Al", 0.682, 0.6702, 0.3401], ["Al", 0.7333, 0.9747, 0.7413], ["O", 0.045, 0.9079, 0.5479], ["O", 0.8887, 0.9781, 0.2964], ["O", 0.2815, 0.7693, 0.2178], ["Al", 0.2661, 0.5731, 0.6395], ["O", 0.1815, 0.6383, 0.3184], ["Hf", 0.3139, 0.6357, 0.4526], ["Hf", 0.3796, 0.4747, 0.8377], ["Al", 0.5407, 0.3605, 0.2866], ["Hf", 0.0025, 0.8902, 0.7186], ["Al", 0.6322, 0.8387, 0.4076], ["Hf", 0.693, 0.6438, 0.7725], ["O", 0.6318, 0.0806, 0.5883], ["O", 0.9722, 0.0483, 0.4821], ["O", 0.506, 0.2554, 0.6289], ["Al", 0.4095, 0.7036, 0.7454], ["Al", 0.1965, 0.7714, 0.6746], ["N", 0.1688, 0.3095, 0.7897], ["Hf", 0.69, 0.6478, 0.4781], ["Al", 0.9377, 0.0629, 0.6513], ["O", 0.3077, 0.7928, 0.7276], ["N", 0.1897, 0.9992, 0.4635], ["O", 0.8657, 0.6071, 0.5864], ["Al", 0.4288, 0.383, 0.5036], ["Hf", 0.2987, 0.2034, 0.7661], ["O", 0.0058, 0.6518, 0.2456], ["O", 0.6033, 0.8968, 0.237], ["Hf", 0.6322, 0.2805, 0.4587], ["Al", 0.0191, 0.1235, 0.7797], ["O", 0.7002, 0.479, 0.2504], ["Al", 0.9923, 0.5401, 0.6004], ["O", 0.8702, 0.4354, 0.3194], ["O", 0.6352, 0.5845, 0.648], ["O", 0.9096, 0.6889, 0.7523], ["O", 0.8541, 0.7136, 0.318], ["O", 0.4213, 0.1109, 0.7549], ["Al", 0.863, 0.5656, 0.2871], ["O", 0.6682, 0.836, 0.4755], ["Al", 0.748, 0.2614, 0.3366], ["O", 0.1465, 0.9068, 0.2879], ["Al", 0.0308, 0.3218, 0.5705], ["Hf", 0.0216, 0.6362, 0.4773], ["O", 0.2281, 0.256, 0.4308], ["Hf", 0.6663, 0.4414, 0.5957], ["O", 0.6654, 0.4674, 0.7398], ["Al", 0.0061, 0.9055, 0.4811], ["O", 0.7811, 0.1551, 0.4934], ["N", 0.2423, 0.4039, 0.8948], ["Hf", 0.5351, 0.6857, 0.5761], ["O", 0.4841, 0.0913, 0.4524], ["N", 0.8935, 0.7212, 0.4646], ["Hf", 0.9515, 0.3385, 0.4447], ["Al", 0.7443, 0.2198, 0.549], ["O", 0.5603, 0.4931, 0.33], ["O", 0.7743, 0.1191, 0.3165], ["Al", 0.4936, 0.1282, 0.5826], ["O", 0.7567, 0.2677, 0.4031], ["Hf", 0.5714, 0.2668, 0.7034], ["N", 0.9317, 0.3237, 0.8535], ["O", 0.781, 0.0532, 0.6787], ["N", 0.3747, 0.2339, 0.2602], ["O", 0.5538, 0.5044, 0.547], ["N", 0.314, 0.5313, 0.37], ["Al", 0.9975, 0.9056, 0.3146], ["Al", 0.1261, 0.4855, 0.3595], ["Al", 0.1704, 0.4624, 0.7602], ["O", 0.1681, 0.9083, 0.6851], ["O", 0.3927, 0.7119, 0.5351], ["O", 0.7554, 0.4014, 0.6596], ["Al", 0.0779, 0.2933, 0.8611], ["N", 0.7762, 0.8348, 0.7376], ["O", 0.5139, 0.6147, 0.7325], ["O", 0.2693, 0.5477, 0.7047], ["O", 0.3119, 0.5963, 0.7981], ["O", 0.8863, 0.3592, 0.5768], ["Al", 0.1353, 0.2173, 0.4887], ["Al", 0.6249, 0.9906, 0.6433], ["Hf", 0.3651, 0.0795, 0.3082], ["O", 0.2811, 0.9768, 0.377], ["O", 0.3985, 0.5129, 0.471], ["O", 0.7418, 0.7532, 0.5513], ["Al", 0.8004, 0.0145, 0.4731], ["N", 0.5859, 0.8094, 0.6365], ["N", 0.0995, 0.5441, 0.4242], ["O", 0.0012, 0.105, 0.8538], ["O", 0.0493, 0.0301, 0.3662], ["O", 0.5816, 0.233, 0.314], ["Al", 0.2131, 0.0954, 0.4013], ["O", 0.3874, 0.5217, 0.6224], ["H", 0.0088, 0.6573, 0.209], ["H", 0.2998, 0.2565, 0.2495], ["H", 0.6991, 0.4888, 0.214], ["H", 0.5681, 0.1509, 0.2229], ["H", 0.9408, 0.41, 0.8709], ["H", 0.2396, 0.4472, 0.9283], ["H", 0.0505, 0.0597, 0.8665], ["H", 0.6342, 0.7014, 0.8672]]}, "definitions": "The barrier for holes is the channel's valence edge less the insulator's, and that for electrons is the insulator's conduction edge less the channel's. By our own rule, the glass's valence edge passes over one filled level for every 20 anions, which in oxides usually puts it 0.2 to 0.7 eV under the highest, and with nitrogen can put it further. Its conduction edge passes over up to as many empty levels that are spread over fewer than ten atoms.", "run_times": ["r²SCAN and HSE06 on the channel in our DFT code, 2 runs (3 to 12 atoms): 8 to 30 s each on 16 vCPUs (AMD EPYC, Intel Xeon).", "melt, quench and vibrations of the glass with PET-MAD, 6 runs (115 atoms): 2,195 to 2,621 s each on 4 vCPUs (AMD EPYC).", "r²SCAN relaxation of the glass in our DFT code, 6 runs (115 atoms): 187 to 512 s each on 16 vCPUs (AMD EPYC, Intel Xeon).", "levels of the glass in our DFT code, once with HSE06 and twice with dielectric-dependent PBE0, 6 runs (115 atoms): 289 to 539 s each on 16 vCPUs (AMD EPYC).", "melt and quench of the film with PET-MAD, 16 runs (144 atoms): 1,880 to 2,794 s each on 4 vCPUs (AMD EPYC).", "relaxation of the sheet on the film with PET-MAD and D3, 16 runs (180 atoms): 492 to 664 s each on 4 vCPUs (AMD EPYC).", "r²SCAN+rVV10 relaxation of the stack in our DFT code, 16 runs (180 atoms): 69 to 248 s each on 16 vCPUs (AMD EPYC, Intel Xeon)."]}